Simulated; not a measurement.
{"formula": "Na2S2O7", "space_group": "P-1", "property": "spin–orbit splittings at the band edges", "method": {"name": "r²SCAN with spin–orbit coupling", "program": "dft", "known_error": "In our tests on 11 semiconductors with no atom heavier than tellurium, r²SCAN's split-off energies were typically 5% under the measured ones (in Carrier and Wei, arXiv:cond-mat/0403409), while its gaps are usually too narrow, and its spin splittings have had only one test against measurement (Sakano et al., arXiv:1205.3005)."}, "notes": ["The bands, and so the gap, were made self-consistent with spin–orbit coupling, with no atom moved.", "The crystal has an inversion, which with time reversal keeps every level twofold, so no band's spins are split.", "Coordinates of k are in the reciprocal axes of the conventional cell.", "The remaining notes are on the crystal's structure and ground state.", "The gap in r²SCAN is typically 20 to 30% too narrow, by our tests."], "values": {"r²SCAN_gap_without_the_coupling_eV": 6.15, "r²SCAN_gap_with_the_coupling_eV": 6.15, "valence_top_at": "zone-boundary point k = (0.5, 0.5, 0)", "conduction_bottom_at": "Γ", "valence_spin_splitting_meV": 0, "valence_spin_splitting_coefficient_α_eV_Å": 0, "conduction_spin_splitting_meV": 0, "conduction_spin_splitting_coefficient_α_eV_Å": 0}, "structure": {"cell": {"a": 6.751, "b": 6.818, "c": 6.861, "alpha": 83.57, "beta": 62.97, "gamma": 83.66}, "sites": [["Na", "2i", 0.1184, 0.1655, 0.255], ["Na", "2i", 0.2712, 0.3616, 0.6749], ["S", "2i", 0.2336, 0.6596, 0.2501], ["S", "2i", 0.3581, 0.8587, 0.8134], ["O", "2i", 0.0845, 0.8291, 0.35], ["O", "2i", 0.1161, 0.5101, 0.2172], ["O", "2i", 0.2061, 0.74, 0.7912], ["O", "2i", 0.2645, 0.0526, 0.8917], ["O", "2i", 0.3777, 0.5842, 0.3492], ["O", "2i", 0.4159, 0.739, 0.0096], ["O", "2i", 0.4183, 0.1437, 0.3639]], "relaxed_in": "r²SCAN", "starting_structure": "a measured one from the Crystallography Open Database"}, "ground_state": {"method": "r²SCAN", "program": "dft", "energy_above_hull_meV_per_atom": 0, "magnetic_order": "none"}, "notes_on_the_results": {"notes": ["Without the coupling, neither edge is a threefold level that lies clear of the other bands, so no split-off energy is given."]}, "run_times": {"this_property": ["r²SCAN+SOC single point with band energies (22 atoms, 36 k-points, with a search for the band edges over many further k-points): 19 s on 16 vCPUs (AMD EPYC)."]}}